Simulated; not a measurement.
{"molecule": "GeF3I", "what": "The cross section and rate for the ionisation of trifluoroiodogermane by electrons, with its polarisability, in the gas", "formula": "F3GeI", "about": "Each species is calculated as one molecule in vacuum, in its lowest form found. Molecules are chosen to fill series, and some have never been made.", "series": ["The ions of MF3I, in the gas", "The ions of GeIX3, in the gas", "The ions of GeF3X, in the gas", "The ions of GeFₙI, in the gas", "The ions of GeF₄₋ₙIₙ, in the gas"], "method": {"structure": "The lowest form found of the neutral, a singlet, from starts that the learned potential OrbMol-v2 proposed. It was relaxed in ωB97X-D3(BJ), in PySCF.", "cross_section": "The binary-encounter-Bethe (BEB) model of Kim and Rudd (Phys. Rev. A 50, 3954), a formula with no fitted constant, on the binding and kinetic energies of Hartree–Fock orbitals from PySCF 2.15.1. Those are in def2-TZVP. The level with the largest share (92%) of the orbital that ωB97X-D3(BJ)'s ion lacks is moved to ωB97M-V's vertical ionisation energy, as is any that lies above that, and the others keep Hartree–Fock's energies, which are often too deep. The rates depend strongly on those levels, so they're rougher than the peak. It's the total over all the ions that a collision gives, but leaves out excitation followed by autoionisation. Orbitals of like energies are listed together. Atoms beyond Ne have that basis uncontracted, and SBKJC core potentials, after Huo and Kim (Chem. Phys. Lett. 319, 576). Ionisation from those cores is left out.", "on_G₀W₀'s_levels": "The same sum, on ωB97X-D3(BJ)'s orbitals in that basis, with their binding energies from PySCF's G₀W₀ (density-fitted, by analytic continuation), and with no level moved. Each estimates a band of the photoelectron spectrum, without spin–orbit coupling, though beyond about 20 eV a real band often breaks up into satellites. Levels that DFT puts deeper than 40 eV only keep DFT's energies, and are marked so. A level's make-up is Löwdin's, in the free atoms' orbitals.", "dipole_and_polarisability": "ωB97M-V without its VV10 term, in PySCF, with all electrons in x2c-TZVPPall and diffuse functions. The polarisability is the electronic part alone, from the dipole in small static fields."}, "checks_against_measurements": ["On 13 measured peak cross sections of main-group molecules (etchants, CO2 and halides of Si, Ga, Ge and Sn), BEB on Hartree–Fock's levels is off by a mean of 1.54 Å² (20.6%), and it misses the limits that were set beforehand (20% in values, 50% in their differences, and 85% of those with the right sign). Its mean signed error is -9.8%, and its largest is 3.71 Å². Its differences between related molecules are 38% off, and 10 of the 11 that are clearly not zero have the right sign. On those 13, BEB on G₀W₀'s levels is off by 22.7%, and misses the limits too. On 7 more (alcohols, oxides of nitrogen and C2H2), which are too few to judge, the two are off by 12.5% and 20.6%, or 16.1% and 19.5% with a rough value for SiMe4.", "The rates, and the cross sections away from the peak, aren't checked.", "On 240 measured photoelectron bands up to 20 eV, of 50 small closed-shell molecules with no metal (matched in order), G₀W₀ is off by a mean of 0.24 eV (1.6%) and at most 1.0 eV, which passes the limit of 3% that was set beforehand. On 58 measured first bands of closed shells, many with heavy atoms, G₀W₀ is off by a mean of 0.15 eV (1.3%) and at most 0.5 eV, which passes the limit of 3% that was set beforehand. Radicals' aren't checked.", "On 16 measured polarisabilities (of hydrides, halides, three metallocenes and OsO4), ωB97M-V is off by a mean of 0.31 Å³ (3.6%), which passes the limit of 6% that was set beforehand, as do its trends. It had no case like this one, so this counts as unchecked."], "vertical_ionisation_energy_eV": {"ωB97M-V": 11.0, "PBE0-D3(BJ)": 11.02, "r²SCAN-D4": 10.97, "B2GP-PLYP-D3(BJ)": 11.02, "CCSD(T)": 11.07}, "Hartree–Fock_orbitals_[binding_eV,kinetic_eV,electrons]": [[11.7, 14.1, 4, "moved to the ionisation energy"], [14.2, 28.6, 2], [17.8, 86.2, 6], [18.3, 82.2, 4], [19.0, 72.7, 2], [19.5, 74.6, 4], [22.1, 58.8, 2], [26.2, 12.3, 2], [43.3, 103.1, 6], [715.9, 1013.4, 6]], "BEB_cross_section_Å²": {"12 eV": 0.311, "15 eV": 1.27, "20 eV": 2.9, "30 eV": 5.85, "50 eV": 8.47, "70 eV": 9.23, "100 eV": 9.25, "200 eV": 7.73, "500 eV": 4.78, "1000 eV": 2.97}, "its_peak": {"eV": 84, "Å²": 9.33}, "BEB_rate_coefficient_for_Maxwellian_electrons_m³_per_s": {"kT = 2 eV": {"value": 1.8e-16, "with_the_methods'_highest_and_lowest_ionisation_energies": [1.8e-16, 1.9e-16]}, "kT = 3 eV": {"value": 1.6e-15, "with_the_methods'_highest_and_lowest_ionisation_energies": [1.6e-15, 1.6e-15]}, "kT = 5 eV": {"value": 1.1e-14, "with_the_methods'_highest_and_lowest_ionisation_energies": [1.1e-14, 1.1e-14]}, "kT = 10 eV": {"value": 5.9e-14, "with_the_methods'_highest_and_lowest_ionisation_energies": [5.8e-14, 5.9e-14]}}, "on_G₀W₀'s_levels": {"G₀W₀_levels_[binding_eV,kinetic_eV,electrons,make-up]": [[11.4, 15.5, 4, "95% I 5p"], [13.5, 41.0, 2, "51% I 5p, 34% F 2p"], [15.5, 87.3, 6, "99% F 2p"], [16.0, 82.7, 4, "99% F 2p"], [16.8, 63.9, 2, "74% F 2p"], [17.4, 75.1, 4, "87% F 2p"], [20.0, 56.4, 2, "59% F 2p, 20% Ge 4s"], [23.2, 11.9, 2, "78% I 5s"], [37.2, 103.3, 6, "88% F 2s"], [674.2, 1012.9, 6, "100% F 1s", "DFT's"]], "BEB_cross_section_Å²": {"12 eV": 0.173, "15 eV": 1.08, "20 eV": 3.12, "30 eV": 6.46, "50 eV": 9.38, "70 eV": 10.2, "100 eV": 10.3, "200 eV": 8.58, "500 eV": 5.3, "1000 eV": 3.29}, "its_peak": {"eV": 84, "Å²": 10.3}, "BEB_rate_coefficient_for_Maxwellian_electrons_m³_per_s": {"kT = 2 eV": 1.5e-16, "kT = 3 eV": 1.5e-15, "kT = 5 eV": 1.1e-14, "kT = 10 eV": 6.4e-14}, "agreement": "Its first level, at 11.36 eV, is within 1% of ωB97M-V's vertical ionisation energy without its spin–orbit shift. Its peak is 11% above that on Hartree–Fock's levels, and its rate at kT = 3 eV is 7% below theirs."}, "in_ωB97M-V": {"dipole_moment_D": 2.62, "mean_polarisability_Å³": 8.99}, "atoms_in_ωB97X-D3(BJ)_Å": "Ge 0.000 0.000 0.000; F 1.309 -0.885 -0.649; F 0.535 1.614 0.165; F -0.251 -0.594 1.582; I -1.991 -0.167 -1.370", "run_times": ["ωB97X-D3(BJ) relaxations of a neutral species, with its vibrations, and its single points in four functionals and with spin–orbit coupling, and its ions at that structure, its Hartree–Fock orbitals and its dipole in small fields, in PySCF (5 atoms): 543 s on 4 vCPUs (AMD EPYC).", "ωB97X-D3(BJ) single points of a neutral and its cation, with the neutral's Hartree–Fock orbitals and G0W0 levels, in PySCF (5 atoms): 83 s on 4 vCPUs (Intel Xeon)."]}